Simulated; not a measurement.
{"formula": "Y2Ir3Al", "space_group": "R-3m", "property": "orbital make-up of the electronic states", "method": {"name": "r²SCAN, with Löwdin's projections of the states", "program": "our DFT code", "known_error": "In our tests on 61 crystals, our DFT code and VASP agreed within 0.05 eV on a centre and 1 point on a share nine times in ten, but another choice of orbitals often changes a share by 10 to 60% of itself, and typically moves a centre by 0.1 eV, or by 0.3 for an early metal's d and 0.7 for a metal's p."}, "notes": ["Our DFT code projects the states on free atoms' orbitals, made orthogonal by Löwdin's method, and our own script averages over energy, so counts and shares are approximate.", "A shell's centre is the mean energy of the middle 80% of its filled states, over all its element's atoms, and its marks are the means around their 10% and 90% points. Its count includes its share of the bonds, so a formally empty shell has one too.", "Energies are from the Fermi level, and states are counted down to −12 eV, or −17 for Y 4d and Al 3p. A shell may have gaps between its marks, so its centre is a mean and needn't be a level. Weight in a distant band can pull a mark far out, and the centre too.", "Densities of states are of both spins, and are converged to about 5%, except beside narrow peaks and in dips. Those at the Fermi level are averaged over about 0.1 eV, so beside a steep edge they take in its tail.", "The rest of the states lies in shells that aren't named, such as most elements' outer s, or in no orbital, as between the atoms. Most metals' empty p shells aren't projected on, so their neighbours' counts and shares take in part of that weight.", "The d shell of Y is wide enough to take in part of the neighbours' states, so its weight in the filled states and at the Fermi level can be too high.", "These states are calculated without spin–orbit coupling, which would split Ir 5d."], "structure": {"cell": {"a": 5.572, "c": 11.931}, "sites": [["Y", "6c", 0, 0, 0.3726], ["Ir", "9d", 0.5, 0, 0.5], ["Al", "3a", 0, 0, 0]], "relaxed_in": "r²SCAN", "starting_structure": "a calculated one from the Alexandria database"}, "values": {"filled_shells": {"Y 4d": {"electrons_per_atom": 2.1, "centre_eV": -2.77, "lower_mark_eV": -5.4, "upper_mark_eV": -0.6}, "Ir 5d": {"electrons_per_atom": 8.1, "centre_eV": -2.75, "lower_mark_eV": -4.7, "upper_mark_eV": -0.8}, "Al 3p": {"electrons_per_atom": 2.2, "centre_eV": -3.69, "lower_mark_eV": -6.1, "upper_mark_eV": -0.9}}, "states_at_the_fermi_level_per_eV_per_atom": 0.47, "mean_states_per_eV_per_atom_in_ranges_from_the_fermi_level": {"−1.5 to 0 eV": 0.85, "−0.3 to 0 eV": 0.58, "0 to 0.3 eV": 0.48, "0 to 1.5 eV": 0.46}, "shares_at_the_fermi_level_percent": {"Ir 5d": 44, "Y 4d": 28, "Al 3p": 8, "the rest": 20}, "states_at_the_fermi_level_per_eV_per_atom_of_its_element": {"Y 4d": 0.39, "Ir 5d": 0.41, "Al 3p": 0.24}}, "ground_state": {"method": "r²SCAN", "program": "our DFT code", "energy_above_hull_meV_per_atom": 0, "magnetic_order": "none"}, "notes_on_the_results": {"notes": ["Within 1.5 eV of the Fermi level the density of states, per eV and atom and averaged over about 0.1 eV, is highest (1.23) at −0.85 eV. Within 1.5 eV of the Fermi level it is lowest (0.34) at +0.85 eV."]}, "run_times": {"this_property": ["Our DFT code, r²SCAN single point with density of states (6 atoms, 8×8×8 k-mesh, 15×15×15 k-mesh for the density of states): 14 s on 16 vCPUs (AMD EPYC)."]}}